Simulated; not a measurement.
{"formula": "MgMnPd6", "space_group": "I4mm", "property": "magnetic moments under pressure", "method": {"name": "r²SCAN, from cells of slightly less and more volume with the shape and atoms relaxed, at 0 K", "program": "dft", "known_error": "In our tests of r²SCAN on three strongly magnetic metals, the net moment's fall with pressure was within 12% of the measured one in two of them, but three times too small in YFe₂, and in 29 crystals whose d ln m/d ln V was 1 or more, another meta-GGA found no magnetic order in half, and typically differed by a factor of two in the rest."}, "notes": ["The remaining notes are on the crystal's structure and ground state.", "r²SCAN can give a metal moments that are too large, or that the real one lacks, and can choose the wrong order."], "caution": "The crystal's structure or ground state is in some doubt; see the notes after the results.", "values": {"log_moment_slope_with_log_volume": 0.24, "hydrostatic_bulk_modulus_GPa": 151}, "structure": {"cell": {"a": 3.917, "c": 15.693}, "sites": [["Mg", "2a", 0, 0, 0], ["Mn", "2a", 0, 0, 0.2477], ["Pd", "2a", 0, 0, 0.4988], ["Pd", "2a", 0, 0, 0.7495], ["Pd", "4b", 0, 0.5, 0.1255], ["Pd", "4b", 0, 0.5, 0.3727]], "relaxed_in": "r²SCAN", "starting_structure": "a calculated one from the Open Quantum Materials Database"}, "ground_state": {"method": "r²SCAN", "program": "dft", "energy_above_hull_meV_per_atom": 2, "magnetic_order": "ferromagnetic", "kind_of_order_is_decided_in_this_method": false}, "notes_on_the_results": {"notes": ["With 2% less and more volume (steps of 0.02 in ln V), and the shape and atoms relaxed, in the same magnetic order, the pressure changes by +3.18 and −2.87 GPa, which is a bulk modulus of 151 GPa. Each 1% of volume changes a by 0.33% and c by 0.33%.", "The integral of the spin density's size, which is 0.70 μB per atom, changes by −0.50% when squeezed and by +0.46% when stretched, so d ln m/d ln V is 0.24. The net moment changes by −0.028 and +0.027 μB per formula unit.", "The remaining notes are on the crystal's structure and ground state.", "The magnetic order is undecided, since the lowest states are too close to rank with confidence."]}, "run_times": {"this_property": ["r²SCAN relaxation in a fixed cell, 7 runs (8 atoms, 800 k-points, spin-polarised): from 19 s (1 step) to 34 s (3 steps) on 16 vCPUs (AMD EPYC), summing to 3.0 min."]}}